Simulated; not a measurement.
{"formula": "Nb2RuAu", "space_group": "P4/mmm", "property": "plasma frequency and Fermi velocity", "method": {"name": "r²SCAN", "program": "The DFT code and BoltzTraP2 26.3.1", "known_error": "In our tests on 28 metals, its plasma frequencies missed the measured ones by 13% in the median and were mostly too high, most of all in the magnets Fe and FeSn, at 1.7 and 2.6 times the measured."}, "notes": ["BoltzTraP2 interpolated the bands from 292 irreducible k-points. The sums over the Fermi surface are at 300 K, without spin–orbit coupling. The plasma frequency is Drude's, unscreened. All electrons are taken to have one mean free path λ, which isn't calculated. Correlations that make electrons heavier are left out."], "values": {"plasma_frequency_eV": 6.18, "rms_fermi_velocity_1e5_m_per_s": 5.92, "resistivity_times_mean_free_path_1e-16_ohm_m2": 8.01, "lowest_plasma_frequency_eV": 6.13, "highest_plasma_frequency_eV": 6.3, "resistivity_times_mean_free_path_along_best_axis_1e-16_ohm_m2": 7.99, "resistivity_times_mean_free_path_along_worst_axis_1e-16_ohm_m2": 8.06}, "structure": {"cell": {"a": 4.023, "c": 4.028}, "sites": [["Nb", "2e", 0, 0.5, 0.5], ["Ru", "1a", 0, 0, 0], ["Au", "1c", 0.5, 0.5, 0]], "relaxed_in": "r²SCAN", "starting_structure": "a calculated one from the Alexandria database"}, "ground_state": {"method": "r²SCAN", "program": "dft", "energy_above_hull_meV_per_atom": 49, "magnetic_order": "none"}, "notes_on_the_results": {"notes": ["The plasma frequency is 6.13 eV in the ab plane and 6.30 along c, with a root mean square of 6.18. On their own k-mesh, these sums have 0.68 states per eV and atom at the Fermi level.", "The resistivity times λ is 7.99 × 10⁻¹⁶ Ω m² in the ab plane and 8.06 along c, with a harmonic mean of 8.01."]}, "run_times": {"this_property": ["r²SCAN single point with band energies, 3 runs (4 atoms, 686 k-points): from 8 s (bands at 115 k-points) to 14 s (bands at 320 k-points) on 4 vCPUs (AMD EPYC), summing to 34 s.", "BoltzTraP2, band interpolation and Boltzmann transport, 2 runs (4 atoms, 5 bands): 10 s (115 irreducible k-points) and 10 s (292 irreducible k-points) on 4 vCPUs (AMD EPYC).", "Together these used 3.6 vCPU-minutes."]}}